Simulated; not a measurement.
{"property": "hyperfine couplings of a paramagnetic defect, as ESR and ENDOR would see them", "host": "wurtzite AlN", "formula": "AlN", "defect": "C on a site of Al", "symbol": "C_Al", "charge": -2, "spin_S": "1/2", "method": "Every coupling is calculated by DFT, and not measured, in the plane-wave PAW program VASP 6.6.1 (a patched build), with the tensors as in Szász, Hornos, Marsman and Gali (Phys. Rev. B 88, 075202). Each is under its method's name: the screened hybrid HSE06; DD-PBE0, an unscreened hybrid with a share of 1/ε∞ = 0.236 of exact exchange (with ε∞ from r²SCAN in our DFT code); the meta-GGA r²SCAN; or the GGA PBEsol. With less exact exchange a trapped carrier tends to spread further. The cell has 160 sites, on r²SCAN's lattice from our DFT code, with the Γ point alone, a cutoff of 400 eV and the PAW files Al_GW, C and N. The starting structure and the spin came from an earlier search over sites, shapes and spins, in r²SCAN and HSE06 in our DFT code. HSE06 relaxed it at that spin, aiming at forces under 0.05 eV/Å. Each method was then made self-consistent at that one structure and spin, from HSE06's orbitals. To show the one k-point's error, which is probably smaller in the hybrids, PBEsol was also run on a 2×2×2 Monkhorst–Pack mesh. The contact term includes VASP's perturbative term for the core's polarisation at C and N, which VASP finds with a GGA's potential in every method. It leaves out the frozen core's polarisation at Al. The calculation is scalar-relativistic, with no spin–orbit coupling, and so has no g shift and no orbital term. It has no vibrations either. Nuclear spins, moments and abundances are from EasySpin's table, after Stone (IAEA INDC(NDS)-0658 and 0650).", "lab_check": "For nuclei other than transition-metal guests' own, the method passed its check against 73 measured couplings of 45 centres: HSE06's median error in a coupling's size was 7%, with 65 within 30%. DD-PBE0's was 7%, r²SCAN's 10% and PBEsol's 19%. HSE06's median error in 16 measured quadrupole couplings' sizes was 8%, and 58 of 71 centres had the point group of their source's model. Signs weren't checked, and many of the measured values were read from abstracts or from others' tables. Another 8 measured centres have no finished calculation.", "known_error": "In tests in HSE06 on a few centres, the largest coupling of the atom with the most spin changed by up to 7% in a cell twice as large (5 centres, in SiC, AlN, Si₃N₄ and HfO₂), by up to 3% with a higher cutoff and finer grids (9 centres), and by under 1% when relaxed further (10). In the first two of those tests, weaker couplings changed by up to 11% and 6%. All of those were at the Γ point. For five more centres in smaller cells of InGaZnO₄, In₂O₃ and ZnO, three of them at a mean-value point, the higher cutoff and finer grids changed none by over 4%. In narrower gaps the spin reaches further, and the errors are larger: for Se⁺ in Si, in PBEsol, 512 sites on a mesh changed the nearest Si's coupling by about 20%, and a weaker one by over a factor of two. Each PAW file was tested on a few small radicals or free ions, against all-electron X2C in PySCF in the same functional, with the coupling's operator by our own code. Each isotope below has VASP's error in a for the worst test with s-like spin, and for the worst with pure p or d spin, whose a comes from polarisation alone, where there was such a test. Those errors are percentages of the all-electron HSE06 value, and a positive one lies on the side away from zero. With p or d spin, much of r²SCAN's and PBEsol's difference from HSE06 in a is this error in the core's treatment, so b and the atoms' spins compare the functionals more fairly. The field gradients weren't tested in that way. Quadrupole couplings of B, Zn, Ga, Ge and In may be somewhat off. Searching 47 defects again, with three times the random moves, found a state that was over 0.1 eV lower at 5 of their 154 stable charges (3%), all in oxides.", "definitions": "Couplings are for H = S·A·I, with the state's whole spin S, and include the sign of the isotope's magnetic moment. The isotropic part a is the contact term. The axial part b is half of the dipolar principal value of largest size, so an axial tensor has a + 2b along its axis and a − b across it. At g = 2, 28.0 MHz splits a line by 1 mT. Vzz is the electric field gradient's principal value of largest size, and η is |Vxx − Vyy|/|Vzz|. In the methods other than HSE06, b and Vzz are from the principal values whose axes lie nearest to HSE06's. An atom's spin is the net spin, in electrons, of all the space that is nearer to it than to any other atom, so a vacancy's is shared among its neighbours. The parts by angular momentum are those within its PAW sphere, which misses much of a diffuse orbital and can take in some of a neighbour's. Places are in Å from the defect's middle. They and the axes are in the Cartesian frame of the primitive cell below. A small v is a vacancy.", "notes": ["In the search this charge was never the lowest, at any Fermi level in the gap, so it would be seen only out of equilibrium, as after light or irradiation.", "The quadrupole coupling of Al may be somewhat too small, through its PAW file."], "structure_in_HSE06": {"in_words": "One C lies between the sites, with 2 N at 1.53 Å and 2 Al at 2.13 Å. A 4-fold site of Al is empty, 1.06 Å from the C. Of the host's other atoms, these have drawn together: N–Al from 3.08 to 2.16 Å.", "atoms_as_element_x_y_z_spin": ["C 0.00 -0.53 0.00 0.70", "N -1.37 -0.36 -0.66 0.06", "N 1.37 -0.36 -0.67 0.06", "N 0.00 2.52 -0.64 0.00", "Al 1.39 -2.14 0.05 0.01", "Al -1.40 -2.14 0.05 0.01", "N 0.00 0.56 2.56 0.05"]}, "spin_on_all_atoms_by_element": {"HSE06": {"Al": 0.09, "C": 0.7, "N": 0.21}, "DD-PBE0": {"Al": 0.09, "C": 0.69, "N": 0.21}, "r²SCAN": {"Al": 0.09, "C": 0.69, "N": 0.22}, "PBEsol": {"Al": 0.12, "C": 0.64, "N": 0.25}, "PBEsol on the mesh": {"Al": 0.12, "C": 0.64, "N": 0.25}}, "isotopes": {"¹³C": {"I": "1/2", "γ/2π_MHz/T": 10.708, "natural_abundance_percent": 1.07, "tests_on_radicals": {"with s-like spin": {"all_electron_a_in_HSE06_MHz": 288, "VASP's_error_percent": {"HSE06": 1, "r²SCAN": 9, "PBEsol": 5}}, "with pure p spin": {"all_electron_a_in_HSE06_MHz": 83.2, "VASP's_error_percent": {"HSE06": 5, "r²SCAN": 40, "PBEsol": 19}}, "VASP's_error_in_b_in_HSE06_percent": 3}}, "²⁷Al": {"I": "5/2", "γ/2π_MHz/T": 11.103, "Q_barn": 0.1466, "natural_abundance_percent": 100.0, "tests_on_radicals": {"with s-like spin": {"all_electron_a_in_HSE06_MHz": 640, "VASP's_error_percent": {"HSE06": -1, "r²SCAN": -5, "PBEsol": 0}}, "with pure p spin": {"all_electron_a_in_HSE06_MHz": -118, "VASP's_error_percent": {"HSE06": 4, "r²SCAN": 11, "PBEsol": -4}}, "VASP's_error_in_b_in_HSE06_percent": 0}}, "¹⁴N": {"I": "1", "γ/2π_MHz/T": 3.078, "Q_barn": 0.02044, "natural_abundance_percent": 99.632, "tests_on_radicals": {"with s-like spin": {"all_electron_a_in_HSE06_MHz": 127, "VASP's_error_percent": {"HSE06": 2, "r²SCAN": 13, "PBEsol": 5}}, "with pure p spin": {"all_electron_a_in_HSE06_MHz": 26.2, "VASP's_error_percent": {"HSE06": 6, "r²SCAN": 67, "PBEsol": 22}}, "VASP's_error_in_b_in_HSE06_percent": 3}}}, "about_the_shells": "No symmetry was imposed on the runs. The approximate point group has those of the crystal's operations that keep the nearby atoms within 0.07 Å (0.2 Å in a flexible network, if its bonds match), and the main spins and their couplings within 15%, in HSE06 or on a mesh if one was run. Spins and tensors are averaged over it, since the supercell and its k-point often have less symmetry than the defect. Where they split like nuclei by more than that, the group found is too low. A shell is the nuclei of one element that lie about as far from the defect's middle and whose principal values match within about 5% of the largest, by symmetry or by chance. Its values are their mean, and its place, neighbours and axis are those of one of them. Only the defect's own atoms, those with the most spin and the most strongly coupled are given, and none that lies nearly as close to the defect's image in the next cell. The values are for one frozen structure, whose spin can be gathered on fewer atoms than ESR finds. A real centre that hops or tunnels between like distortions shows their average, and one on another of the host's sites may differ.", "approximate_point_group": "Cs", "shells": [{"nucleus": "¹³C", "count": 1, "role": "the defect's own and the one with the most spin in HSE06", "place_Å": "0.00 -0.53 0.00", "neighbours": "2 N at 1.53 Å and 2 Al at 2.13 Å", "spin_on_each_atom": {"HSE06": 0.696, "DD-PBE0": 0.695, "r²SCAN": 0.695, "PBEsol": 0.636, "PBEsol on the mesh": 0.637}, "spin_in_its_sphere_in_HSE06": {"s": 0.048, "p": 0.382}, "isotropic_a_MHz": {"HSE06": 257, "DD-PBE0": 255, "r²SCAN": 324, "PBEsol": 208, "PBEsol on the mesh": 212}, "core's_part_of_a_in_HSE06_MHz": -79.7, "axial_b_MHz": {"HSE06": 72.2, "DD-PBE0": 72.1, "r²SCAN": 75.1, "PBEsol": 65.2, "PBEsol on the mesh": 65.1}, "principal_values_in_HSE06_MHz": [401, 185, 185], "axis_of_b_in_HSE06": "0.00 0.81 0.59"}, {"nucleus": "²⁷Al", "count": 2, "place_Å": "2.97 0.54 -0.01", "from_the_nearest_atom_with_the_most_spin_Å": 3.15, "neighbours": "4 N at 1.88 to 1.95 Å", "spin_on_each_atom": {"HSE06": 0.013, "DD-PBE0": 0.013, "r²SCAN": 0.013, "PBEsol": 0.015, "PBEsol on the mesh": 0.015}, "spin_in_its_sphere_in_HSE06": {"s": 0.005, "p": 0.005, "d": 0.001}, "isotropic_a_MHz": {"HSE06": 43.4, "DD-PBE0": 43.9, "r²SCAN": 45.9, "PBEsol": 51.5, "PBEsol on the mesh": 50.2}, "axial_b_MHz": {"HSE06": 2.69, "DD-PBE0": 2.7, "r²SCAN": 2.68, "PBEsol": 2.8, "PBEsol on the mesh": 2.79}, "principal_values_in_HSE06_MHz": [48.8, 40.9, 40.6], "axis_of_b_in_HSE06": "0.94 0.21 0.26", "quadrupole_coupling_eQVzz/h_MHz": {"HSE06": -3.66, "DD-PBE0": -3.67, "r²SCAN": -3.56, "PBEsol": -3.69, "PBEsol on the mesh": -3.68}, "η_in_HSE06": 0.22}, {"nucleus": "²⁷Al", "count": 2, "place_Å": "-1.50 -0.35 -2.54", "from_the_nearest_atom_with_the_most_spin_Å": 2.95, "neighbours": "4 N at 1.86 to 1.90 Å", "spin_on_each_atom": {"HSE06": 0.011, "DD-PBE0": 0.011, "r²SCAN": 0.011, "PBEsol": 0.013, "PBEsol on the mesh": 0.013}, "spin_in_its_sphere_in_HSE06": {"s": 0.002, "p": 0.004, "d": 0.002}, "isotropic_a_MHz": {"HSE06": 18.0, "DD-PBE0": 18.1, "r²SCAN": 18.7, "PBEsol": 20.1, "PBEsol on the mesh": 20.1}, "axial_b_MHz": {"HSE06": 2.07, "DD-PBE0": 2.07, "r²SCAN": 2.12, "PBEsol": 2.16, "PBEsol on the mesh": 2.19}, "principal_values_in_HSE06_MHz": [22.1, 16.3, 15.5], "axis_of_b_in_HSE06": "-0.05 -0.38 0.92", "quadrupole_coupling_eQVzz/h_MHz": {"HSE06": -2.25, "DD-PBE0": -2.26, "r²SCAN": -2.2, "PBEsol": -2.28, "PBEsol on the mesh": -2.22}, "η_in_HSE06": 0.53}, {"nucleus": "¹⁴N", "count": 1, "place_Å": "0.00 0.56 2.56", "from_the_nearest_atom_with_the_most_spin_Å": 2.78, "neighbours": "4 Al at 1.80 to 2.16 Å", "spin_on_each_atom": {"HSE06": 0.047, "DD-PBE0": 0.047, "r²SCAN": 0.048, "PBEsol": 0.053, "PBEsol on the mesh": 0.053}, "spin_in_its_sphere_in_HSE06": {"s": 0.005, "p": 0.03}, "isotropic_a_MHz": {"HSE06": 12.6, "DD-PBE0": 12.5, "r²SCAN": 13.9, "PBEsol": 12.5, "PBEsol on the mesh": 12.3}, "core's_part_of_a_in_HSE06_MHz": -2.14, "axial_b_MHz": {"HSE06": 2.45, "DD-PBE0": 2.46, "r²SCAN": 2.59, "PBEsol": 2.66, "PBEsol on the mesh": 2.66}, "principal_values_in_HSE06_MHz": [17.5, 10.1, 10.1], "axis_of_b_in_HSE06": "0.00 0.30 0.95", "quadrupole_coupling_eQVzz/h_MHz": {"HSE06": -0.47, "DD-PBE0": -0.47, "r²SCAN": -0.41, "PBEsol": -0.33, "PBEsol on the mesh": -0.36}, "η_in_HSE06": 0.2}, {"nucleus": "²⁷Al", "count": 2, "place_Å": "-1.40 -2.14 0.05", "from_the_nearest_atom_with_the_most_spin_Å": 2.13, "neighbours": "4 N at 1.89 to 1.98 Å and 1 C at 2.13 Å", "spin_on_each_atom": {"HSE06": 0.013, "DD-PBE0": 0.013, "r²SCAN": 0.011, "PBEsol": 0.015, "PBEsol on the mesh": 0.015}, "spin_in_its_sphere_in_HSE06": {"s": -0.001, "p": 0.003, "d": 0.005}, "isotropic_a_MHz": {"HSE06": -11.7, "DD-PBE0": -11.5, "r²SCAN": -11.1, "PBEsol": -6.83, "PBEsol on the mesh": -6.86}, "axial_b_MHz": {"HSE06": 2.23, "DD-PBE0": 2.24, "r²SCAN": 2.02, "PBEsol": 2.19, "PBEsol on the mesh": 2.16}, "principal_values_in_HSE06_MHz": [-14.3, -13.6, -7.26], "axis_of_b_in_HSE06": "0.85 0.43 0.31", "quadrupole_coupling_eQVzz/h_MHz": {"HSE06": -2.6, "DD-PBE0": -2.6, "r²SCAN": -2.54, "PBEsol": -2.48, "PBEsol on the mesh": -2.44}, "η_in_HSE06": 0.67}, {"nucleus": "¹⁴N", "count": 1, "place_Å": "0.00 -3.20 -0.65", "from_the_nearest_atom_with_the_most_spin_Å": 2.75, "neighbours": "4 Al at 1.83 to 1.89 Å", "spin_on_each_atom": {"HSE06": 0.022, "DD-PBE0": 0.022, "r²SCAN": 0.023, "PBEsol": 0.023, "PBEsol on the mesh": 0.023}, "spin_in_its_sphere_in_HSE06": {"s": 0.003, "p": 0.013}, "isotropic_a_MHz": {"HSE06": 7.42, "DD-PBE0": 7.42, "r²SCAN": 8.04, "PBEsol": 7.16, "PBEsol on the mesh": 7.45}, "core's_part_of_a_in_HSE06_MHz": -0.85, "axial_b_MHz": {"HSE06": 1.16, "DD-PBE0": 1.16, "r²SCAN": 1.25, "PBEsol": 1.14, "PBEsol on the mesh": 1.14}, "principal_values_in_HSE06_MHz": [9.75, 6.3, 6.21], "axis_of_b_in_HSE06": "0.00 0.95 0.31", "quadrupole_coupling_eQVzz/h_MHz": {"HSE06": -0.52, "DD-PBE0": -0.52, "r²SCAN": -0.52, "PBEsol": -0.48, "PBEsol on the mesh": -0.52}, "η_in_HSE06": 0.83}, {"nucleus": "²⁷Al", "count": 1, "place_Å": "0.00 -4.92 0.01", "from_the_nearest_atom_with_the_most_spin_Å": 4.39, "neighbours": "4 N at 1.83 to 1.91 Å", "spin_on_each_atom": {"HSE06": 0.003, "DD-PBE0": 0.003, "r²SCAN": 0.003, "PBEsol": 0.004, "PBEsol on the mesh": 0.003}, "spin_in_its_sphere_in_HSE06": {"s": 0.001, "p": 0.001}, "isotropic_a_MHz": {"HSE06": 7.4, "DD-PBE0": 7.47, "r²SCAN": 8.27, "PBEsol": 8.9, "PBEsol on the mesh": 7.94}, "axial_b_MHz": {"HSE06": 0.71, "DD-PBE0": 0.71, "r²SCAN": 0.76, "PBEsol": 0.76, "PBEsol on the mesh": 0.74}, "principal_values_in_HSE06_MHz": [8.81, 6.78, 6.6], "axis_of_b_in_HSE06": "0.00 0.83 -0.56", "quadrupole_coupling_eQVzz/h_MHz": {"HSE06": 3.43, "DD-PBE0": 3.43, "r²SCAN": 3.35, "PBEsol": 3.36, "PBEsol on the mesh": 3.25}, "η_in_HSE06": 0.59}, {"nucleus": "¹⁴N", "count": 2, "place_Å": "-1.37 -0.36 -0.66", "from_the_nearest_atom_with_the_most_spin_Å": 1.53, "neighbours": "1 C at 1.53 Å and 3 Al at 1.88 to 1.95 Å", "spin_on_each_atom": {"HSE06": 0.059, "DD-PBE0": 0.059, "r²SCAN": 0.059, "PBEsol": 0.065, "PBEsol on the mesh": 0.064}, "spin_in_its_sphere_in_HSE06": {"s": 0.001, "p": 0.025}, "isotropic_a_MHz": {"HSE06": 0.89, "DD-PBE0": 0.77, "r²SCAN": 6.09, "PBEsol": -0.87, "PBEsol on the mesh": -0.64}, "core's_part_of_a_in_HSE06_MHz": -2.27, "axial_b_MHz": {"HSE06": 3.24, "DD-PBE0": 3.24, "r²SCAN": 3.15, "PBEsol": 3.19, "PBEsol on the mesh": 3.18}, "principal_values_in_HSE06_MHz": [7.38, -2.91, -1.79], "axis_of_b_in_HSE06": "0.06 0.83 0.56", "quadrupole_coupling_eQVzz/h_MHz": {"HSE06": 2.81, "DD-PBE0": 2.81, "r²SCAN": 2.87, "PBEsol": 2.65, "PBEsol on the mesh": 2.65}, "η_in_HSE06": 0.2}], "agreement_between_methods": {"about": "Each is against HSE06. The overlap is 1 − Σ|s − s′|/Σ(|s| + |s′|) over all atoms, and is 1 where their spins are the same. The counts and the mean are over the shells above that have a principal value of 5 MHz or more in HSE06, and the mean is of the changes' sizes, in the principal value whose axis lies nearest to that of HSE06's largest. DD-PBE0 has nearly HSE06's share of exact exchange in this host, so their agreement is little test.", "DD-PBE0": {"overlap_of_the_atoms'_spins": 1.0, "shells_with_the_same_sign_of_a": "8 of 8", "same_strongest_shell": true, "mean_change_in_the_largest_principal_value_percent": 1}, "r²SCAN": {"overlap_of_the_atoms'_spins": 0.99, "shells_with_the_same_sign_of_a": "8 of 8", "same_strongest_shell": true, "mean_change_in_the_largest_principal_value_percent": 16}, "PBEsol": {"overlap_of_the_atoms'_spins": 0.94, "shells_with_the_same_sign_of_a": "7 of 8", "same_strongest_shell": true, "mean_change_in_the_largest_principal_value_percent": 16}}, "host_crystal": {"space_group": "P6_3mc", "primitive_cell_Å": ["3.1071 0.0000 0.0000", "-1.5536 2.6908 0.0000", "0.0000 0.0000 4.9789"], "supercell_matrix": [[-4, 0, 0], [1, -2, 2], [2, 5, 0]], "nearest_image_Å": 12.4}, "run_times": ["a rough start in PBEsol or PBEsol+U, an HSE06 relaxation, and the couplings in HSE06 and then in the three other methods, and in PBEsol on a mesh, in VASP (160 atoms): 3,391 s on 16 vCPUs (AMD EPYC)."]}